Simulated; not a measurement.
{"formula": "RbLiMn2I8", "space_group": "P-3", "property": "electric field gradients and quadrupole couplings", "method": {"name": "r²SCAN+U+rVV10 (U = 1.7 eV on Mn)", "program": "dft", "known_error": "In our tests on 74 crystals, none a known magnet or with a U, 83 quadrupole couplings lay typically 10% from the measured ones, but small ones can be far off, and in four salts with nearly degenerate d orbitals Fe's Mössbauer splittings were mostly 1.6 to 3 times too large."}, "notes": ["The gradients are for atoms at rest. Vzz is the tensor's principal value of largest size. A coupling is the size of eQVzz/h, for the isotope's tabulated quadrupole moment Q (Stone, IAEA, INDC(NDS)-0833, 2021). A site's number counts its element's sites in the structure's order.", "Spin–orbit coupling is left out, which can move the gradients at and beside I. In our tests it moved some heavy elements' by next to nothing, and Bi's in Bi₂Se₃ by over half.", "The gradients are those of the magnetic state, whose order, uneven filling of the orbitals or slight distortion can give a site a gradient or an asymmetry that the structure's symmetry forbids. Where it makes a site's atoms differ, the largest is given. An NQR line leaves out the hyperfine field of that order, which would split it.", "The remaining notes are on the crystal's structure and ground state.", "r²SCAN+U+rVV10 can choose the wrong magnetic order, or give one to a crystal that really has none."], "caution": "Some of these results are doubtful; see the notes after them.", "values": {"sites": {"Rb": {"Vzz_1e21_V_per_m2": -0.07, "asymmetry": 0.0, "isotope": "87Rb", "quadrupole_coupling_size_MHz": 0.233, "highest_NQR_line_MHz": 0.116}, "Li": {"Vzz_1e21_V_per_m2": 0.0}, "Mn": {"Vzz_1e21_V_per_m2": 0.08, "asymmetry": 0.0, "isotope": "55Mn", "quadrupole_coupling_size_MHz": 0.606, "highest_NQR_line_MHz": 0.182}, "I1": {"Vzz_1e21_V_per_m2": 18.9, "asymmetry": 0.0, "Vzz_axis": "along c (towards a neighbouring Mn)", "isotope": "127I", "quadrupole_coupling_size_MHz": 315, "highest_NQR_line_MHz": 94.5}, "I2": {"Vzz_1e21_V_per_m2": 21.1, "asymmetry": 0.68, "Vzz_axis": "towards a neighbouring Mn", "isotope": "127I", "quadrupole_coupling_size_MHz": 350, "highest_NQR_line_MHz": 97.7}}}, "structure": {"cell": {"a": 7.139, "c": 10.239}, "sites": [["Rb", "1a", 0, 0, 0], ["Li", "1b", 0, 0, 0.5], ["Mn", "2d", "1/3", "2/3", 0.2545], ["I", "2d", "1/3", "2/3", -0.0052], ["I", "6g", -0.0257, 0.3114, 0.3284]], "relaxed_in": "r²SCAN+U+rVV10 (U = 1.7 eV on Mn)", "starting_structure": "a calculated one from the Alexandria database"}, "ground_state": {"method": "r²SCAN+U+rVV10", "program": "dft", "energy_above_hull_meV_per_atom": 139, "magnetic_order": "ferromagnetic"}, "notes_on_the_results": {"notes": ["By Löwdin's projections, I1's p orbital along the axis of Vzz holds 1.72 electrons, and the two across it 1.86 each on average; I2's p orbital along the axis of Vzz holds 1.72 electrons, and the two across it 1.86 each on average. These counts move charge from anions to cations, so they compare only between sites with like neighbours, and to about 0.03 electron. In our tests an imbalance of under 0.2 electron followed the gradient poorly.", "At Li, Vzz is under 0.005 in size, and is counted as zero.", "At Rb and Mn, a coarser mesh of k-points may change the gradient by up to a quarter, or by 0.04 × 10²¹ V/m² where it is small.", "The remaining notes are on the crystal's structure and ground state.", "The Mn ions lie on a symmetry axis and, by a rough count from the net moment, may have their d level partly filled. Uniform strains that split it led to no clearly lower state, but no run started from a Jahn–Teller distortion that alternates from ion to ion. So r²SCAN+U+rVV10 could have missed a gap that needs such a distortion, or an order of the orbitals or charges.", "The electrons with a U may settle in several states, and this is the lowest that a search found in this cell.", "The crystal comes out as a metal with its U, which suits insulators: a U favours moments, and an order of charges or orbitals that would open a gap can be missed."]}, "run_times": {"this_property": ["r²SCAN+U+rVV10 single point with electric field gradients, 2 runs (12 atoms, spin-polarised): 57 s (192 k-points) and 3.4 min (486 k-points) on 16 vCPUs (Intel Xeon).", "r²SCAN+U+rVV10 single point (12 atoms, 192 k-points, spin-polarised): 62 s on 16 vCPUs (Intel Xeon).", "Together these used 86 vCPU-minutes."]}}